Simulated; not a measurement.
{"formula": "Tl2HgThBr6", "space_group": "R3", "property": "band gap", "method": {"name": "HSE06, without phonons or spin–orbit coupling, but for the values that name the coupling", "program": "dft", "known_error": "In our tests on ten halides of Tl or Pb, HSE06 without spin–orbit coupling missed the measured gap by 0.3 eV on average, either way."}, "notes": ["The change that spin–orbit coupling makes to the gap is from HSE06 made self-consistent with it.", "In our tests on five halides of Tl or Pb, HSE06's gap with the coupling was 0.4 to 1.0 eV narrower than the measured one.", "Coordinates of k are in the reciprocal axes of the conventional cell."], "caution": "The crystal's structure or ground state is in some doubt; see the notes after the results.", "values": {"band_gap_eV": 4.02, "gap_type": "indirect", "valence_top_at": "Γ", "conduction_bottom_at": "zone-boundary point k = (0.5, 0, 0.5)", "least_direct_gap_eV": 4.13, "least_direct_gap_at": "zone-boundary point k = (0.5, 0, 0.5)", "band_gap_with_spin_orbit_eV": 3.72, "least_direct_gap_with_spin_orbit_eV": 3.77}, "structure": {"cell": {"a": 7.743, "c": 23.681}, "sites": [["Tl", "3a", 0, 0, 0], ["Tl", "3a", 0, 0, 0.4675], ["Hg", "3a", 0, 0, 0.145], ["Th", "3a", 0, 0, 0.6399], ["Br", "9b", 0.007, 0.4052, 0.2368], ["Br", "9b", 0.0748, 0.7346, 0.3761]], "relaxed_in": "r²SCAN+rVV10", "starting_structure": "a calculated one from the Alexandria database"}, "ground_state": {"method": "r²SCAN+rVV10", "program": "dft", "energy_above_hull_meV_per_atom": 109, "band_gap_eV": 3.56, "band_gap_with_spin_orbit_eV": 3.25, "magnetic_order": "none"}, "notes_on_the_results": {"notes": ["The remaining notes are on the crystal's structure and ground state.", "The crystal's relaxation moved far from the starting structure."]}, "run_times": {"this_property": ["HSE06 single point with band energies, 2 runs (10 atoms, 16 k-points): 50 s (bands at 3 k-points) and 51 s (bands at 4 k-points) on 16 vCPUs (Intel Xeon).", "HSE06+SOC single point with band energies (10 atoms, 16 k-points, bands at 3 k-points): 6.7 min on 16 vCPUs (Intel Xeon).", "Together these used 2.2 vCPU-hours."]}}